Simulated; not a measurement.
{"formula": "Fe2O3", "space_group": "Pna2_1", "property": "surface energy and band edges", "of": {"face": "(0 1 0)", "termination": "O, with half a plane of O at 0.14 Å and Fe at 0.41 Å beneath it as cut"}, "method": {"name": "r²SCAN+U (U = 2.5 eV on Fe) on a slab, with HSE06 for the band edges that are marked so", "program": "dft", "known_error": "Magnets with a gap are untested, and on ten faces of other crystals ionisation energies were on average 0.8 eV too low in r²SCAN and 0.4 eV off in HSE06, and up to 1.7 and 1.1 too low. No slab in those tests had a U."}, "notes": ["The slab was started in the crystal's magnetic order, and no other was tried at the face.", "The band edges are the crystal's own, and leave out the face's states in the gap.", "The moments are sizes, for each element's outermost atoms, however deep those lie. Each is within a sphere whose radius is about 0.4 of its atom's shortest bond, so a change in that bond at the face changes the value by that alone.", "The cut isn't flat, but goes round some atoms.", "The cut breaks 20.6 Fe–O (1.93 to 2.35 Å) bonds per nm², for the two new faces together.", "With a U, the d or f electrons at a face may have several states, and no other was sought.", "The slab is bare and stoichiometric. A learned potential (PET-OMat) chose its cut and starting positions, from which r²SCAN+U relaxed it, with its middle held. A reconstruction may have been missed.", "The remaining notes are on the crystal's structure and ground state.", "A real form can lie above another if it is made at high pressure or temperature. DFT can also misrank two forms, as r²SCAN puts rutile above anatase, and hcp Co above bcc.", "In our tests on oxides, the gap in r²SCAN with a U missed measured ones by 0.5 eV on average, and was about as often too wide as too narrow.", "r²SCAN+U can choose the wrong magnetic order, or give one to a crystal that really has none."], "caution": "Some of these results are doubtful; see the notes after them.", "structure": {"cell": {"a": 5.096, "b": 8.803, "c": 9.523}, "sites": [["Fe", "4a", 0.185, 0.1493, 0], ["Fe", "4a", 0.1841, 0.4665, 0.2045], ["Fe", "4a", 0.1939, 0.8404, 0.1932], ["Fe", "4a", 0.1985, 0.1523, 0.4177], ["O", "4a", 0.0143, 0.0131, 0.5705], ["O", "4a", 0.0232, 0.6734, 0.0741], ["O", "4a", 0.0311, 0.3313, 0.0655], ["O", "4a", 0.1491, 0.8319, 0.8303], ["O", "4a", 0.1499, 0.5024, 0.8011], ["O", "4a", 0.152, 0.1616, 0.8045]], "relaxed_in": "r²SCAN+U (U = 2.5 eV on Fe)", "starting_structure": "a measured one from the Crystallography Open Database", "slab": {"atoms": 120, "thickness_A": 26.4, "surface_cell": {"a": 5.1, "b": 9.52, "gamma": 90.0}}}, "values": {"surface_energy_J_per_m2": 1.27, "ionisation_energy_eV": 7.11, "electron_affinity_eV": 4.9, "ionisation_energy_hse06_eV": 7.81, "electron_affinity_hse06_eV": 4.58, "gap_at_face_eV": 1.55, "filled_surface_states_above_valence_top_eV": 0.42, "empty_surface_states_below_conduction_bottom_eV": 0.24, "tensile_surface_stress_averaged_over_directions_N_per_m": 0.9, "outer_atoms_move_out_from_slab_middle_A": {"O": -0.02}, "moment_within_spheres_of_topmost_atoms_μB": {"Fe": 3.64}, "their_moment_within_spheres_in_the_crystal_μB": {"Fe": 3.82}}, "measured": ["Measured on Fe2O3 (α, R-3c): electron affinity 4.5 eV.", "Measured on Fe2O3 (hematite (alpha, corundum type), R-3c): ionisation energy 6.6 eV (film, photoelectron spectroscopy).", "Measured on Fe2O3 (haematite, R-3c): mean surface energy 1.357 J/m² (surface free energy in vacuo).", "Measured on Fe2O3 (R-3c): mean surface energy 1.357 J/m²."], "ground_state": {"method": "r²SCAN+U", "program": "dft", "energy_above_hull_meV_per_atom": 34, "magnetic_order": "ferrimagnetic"}, "notes_on_the_results": {"notes": ["Those differ slightly, which adds to the error of any difference between the runs, and can by itself fail a check.", "The remaining notes are on the crystal's structure and ground state.", "The crystal lies 34 meV per atom above another structure of this formula, a measured one (COD 2101167) in space group R-3c.", "A non-collinear magnetic order, of which none was calculated, is likely to be lower."]}, "run_times": {"this_property": ["The learned potential PET-OMat, first guess at the structure, which DFT may not use (40 atoms): 8 s on 4 vCPUs (Intel Xeon).", "The learned potential PET-OMat, screening and relaxations of candidate slabs, 6 runs: from 11 s (at most 96 atoms) to 6.0 min (at most 200 atoms, 10 faces) on 16 vCPUs, summing to 16 min.", "r²SCAN+U single point, 3 runs (120 atoms, spin-polarised, cell with vacuum): from 31 min (8 k-points) to 1.7 h (55 k-points) on 32 vCPUs, summing to 2.8 h.", "r²SCAN+U single point, 11 runs (spin-polarised): from 20 s (40 atoms, 32 k-points) to 7.8 min (240 atoms, 6 k-points, cell with vacuum) on 16 vCPUs (AMD EPYC), summing to 21 min.", "r²SCAN+U single point, with its SCF unconverged, 3 runs (120 atoms, spin-polarised, cell with vacuum): from 74 min (12 k-points) to 5.6 h (77 k-points) on 32 vCPUs, summing to 12 h.", "r²SCAN+U single point, out of memory, 2 runs (120 atoms, spin-polarised, cell with vacuum): 9 s (12 k-points) and 48 s (77 k-points) on 32 vCPUs.", "r²SCAN+U relaxation in a fixed cell, 4 runs (spin-polarised, cell with vacuum): from 1.8 min (80 atoms, 8 k-points, 5 steps) to 11 min (240 atoms, 4 k-points, 5 steps) on 16 vCPUs (AMD EPYC), summing to 21 min.", "r²SCAN+U single point with band energies, 2 runs (spin-polarised, cell with vacuum): 5.3 min (120 atoms, 12 k-points, bands at 18 k-points) and 24 min (240 atoms, 6 k-points, bands at 12 k-points) on 16 vCPUs (AMD EPYC).", "r²SCAN+U single point with band energies (40 atoms, 16 k-points, bands at 1 k-point, spin-polarised): 37 s on 4 vCPUs (AMD EPYC).", "HSE06 single point with band energies (40 atoms, 16 k-points, bands at 1 k-point, spin-polarised): 99 s on 32 vCPUs (AMD EPYC).", "HSE06 single point, 2 runs (spin-polarised, cell with vacuum): 6.3 min (80 atoms, 6 k-points) and 8.6 min (160 atoms, 2 k-points) on 16 vCPUs (AMD EPYC).", "Together these used 507 vCPU-hours.", "These runs were for 4 cuts of its faces together."]}}